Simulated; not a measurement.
{"series": "F on O's site in monoclinic HfO2, at each charge, as a scatterer of heat", "what_changes": "the charge", "about": "These values are gathered from the members' own records, and the series may have further members that aren't given here. A pair of members is compared in the methods that have both. The methods disagree on it if two put it in opposite orders, each by more than any stated margin, and it's otherwise too close to tell if one is within that margin. Signs are counted likewise. A percentage is null where the mean size is within the margin. Agreement between methods doesn't show that they're right.", "quantities": [{"quantity": "the thermal resistivity that 1e20 defects per cm³ add at 300 K, in m K/kW", "methods_and_checks": ["Each value is from VASP's force constants in that method, our T-matrix for one defect, and phono3py's Boltzmann equation, with our own sum over the three lowest branches. HSE06 and PBEsol take part of their force constants from r²SCAN, so the three aren't independent. Scattering by free carriers is left out, and for dopants that give them the measured added resistivity is typically four times r²SCAN's. For other impurities r²SCAN's is typically off by a factor of 1.6, either way. Both missed our pass mark of 1.5. Defects nearly always lower the conductivity, so the tally of signs says little here."], "members": [{"member": "a charge of +1", "note": "It's at 4e (0.4295, 0.1655, 0.6568).", "r²SCAN": 3.09, "HSE06": 3.16, "PBEsol": 2.99}, {"member": "a charge of −1", "note": "It's at 4e (0.4295, 0.1655, 0.6568).", "r²SCAN": 12.6, "HSE06": 9.99, "PBEsol": 13.4}], "agreement": {"all methods": {"on_each_member's_sign": {"agree": 2, "disagree": 0}, "on_each_pair's_order": {"agree": 1, "disagree": 0}}, "HSE06 against r²SCAN": {"on_each_member's_sign": {"agree": 2, "disagree": 0}, "on_each_pair's_order": {"agree": 1, "disagree": 0}, "mean_difference": -1.27, "mean_absolute_difference_as_percent_of_the_mean_size": 17.1, "mean_absolute_difference_in_changes_between_members_as_percent_of_their_mean_size": 28.2}, "PBEsol against r²SCAN": {"on_each_member's_sign": {"agree": 2, "disagree": 0}, "on_each_pair's_order": {"agree": 1, "disagree": 0}, "mean_difference": 0.35, "mean_absolute_difference_as_percent_of_the_mean_size": 5.7, "mean_absolute_difference_in_changes_between_members_as_percent_of_their_mean_size": 9.5}}}, {"quantity": "the fall in the conductivity, as a mean over directions, at 300 K with 1e20 defects per cm³, in per cent", "methods_and_checks": ["Each value is from VASP's force constants in that method, our T-matrix for one defect, and phono3py's Boltzmann equation, with our own sum over the three lowest branches. HSE06 and PBEsol take part of their force constants from r²SCAN, so the three aren't independent. Scattering by free carriers is left out, and for dopants that give them the measured added resistivity is typically four times r²SCAN's. For other impurities r²SCAN's is typically off by a factor of 1.6, either way. Both missed our pass mark of 1.5. Defects nearly always lower the conductivity, so the tally of signs says little here."], "members": [{"member": "a charge of +1", "note": "It's at 4e (0.4295, 0.1655, 0.6568).", "r²SCAN": 3.9, "HSE06": 4.0, "PBEsol": 3.8}, {"member": "a charge of −1", "note": "It's at 4e (0.4295, 0.1655, 0.6568).", "r²SCAN": 14.2, "HSE06": 11.5, "PBEsol": 15.1}], "agreement": {"margin": 1.0, "all methods": {"on_each_member's_sign": {"agree": 2, "disagree": 0}, "on_each_pair's_order": {"agree": 1, "disagree": 0}}, "HSE06 against r²SCAN": {"on_each_member's_sign": {"agree": 2, "disagree": 0}, "on_each_pair's_order": {"agree": 1, "disagree": 0}, "mean_difference": -1.3, "mean_absolute_difference_as_percent_of_the_mean_size": 15.5, "mean_absolute_difference_in_changes_between_members_as_percent_of_their_mean_size": 27.2}, "PBEsol against r²SCAN": {"on_each_member's_sign": {"agree": 2, "disagree": 0}, "on_each_pair's_order": {"agree": 1, "disagree": 0}, "mean_difference": 0.4, "mean_absolute_difference_as_percent_of_the_mean_size": 5.5, "mean_absolute_difference_in_changes_between_members_as_percent_of_their_mean_size": 9.7}}}, {"quantity": "the guest's mean stiffness against being moved alone, as a change in per cent from that of the atom that it replaces", "methods_and_checks": ["Each value is from VASP's force constants in that method, our T-matrix for one defect, and phono3py's Boltzmann equation, with our own sum over the three lowest branches. HSE06 and PBEsol take part of their force constants from r²SCAN, so the three aren't independent. Scattering by free carriers is left out, and for dopants that give them the measured added resistivity is typically four times r²SCAN's. For other impurities r²SCAN's is typically off by a factor of 1.6, either way. Both missed our pass mark of 1.5."], "members": [{"member": "a charge of +1", "note": "It's at 4e (0.4295, 0.1655, 0.6568).", "r²SCAN": -41.0, "HSE06": -42.0, "PBEsol": -41.0}, {"member": "a charge of −1", "note": "It's at 4e (0.4295, 0.1655, 0.6568).", "r²SCAN": -39.0, "HSE06": -41.0, "PBEsol": -42.0}], "agreement": {"margin": 2.0, "all methods": {"on_each_member's_sign": {"agree": 2, "disagree": 0}, "on_each_pair's_order": {"agree": 0, "disagree": 0, "too_close_to_tell": 1}}, "HSE06 against r²SCAN": {"on_each_member's_sign": {"agree": 2, "disagree": 0}, "on_each_pair's_order": {"agree": 0, "disagree": 0, "too_close_to_tell": 1}, "mean_difference": -1.5, "mean_absolute_difference_as_percent_of_the_mean_size": 3.8, "mean_absolute_difference_in_changes_between_members_as_percent_of_their_mean_size": null}, "PBEsol against r²SCAN": {"on_each_member's_sign": {"agree": 2, "disagree": 0}, "on_each_pair's_order": {"agree": 0, "disagree": 0, "too_close_to_tell": 1}, "mean_difference": -1.5, "mean_absolute_difference_as_percent_of_the_mean_size": 3.8, "mean_absolute_difference_in_changes_between_members_as_percent_of_their_mean_size": null}}}]}